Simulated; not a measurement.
{"material": "amorphous SiO₂/largely crystalline HfO₂ with an oxide layer of Mo, at 10.9×10¹⁴ cations/cm²", "family": "thinner and thicker dipole layers between amorphous silica and largely crystalline hafnia", "design": {"dopant": "Mo", "codopant": null, "share": 50, "cations": 12}, "added_cations_1e14_per_cm2": {"Mo": 10.88}, "method": "Learned potentials made this structure. NEP89 quenched the two films, and PET-MAD relaxed them, and then, with every mass set to 25 u, melted the middle of the stack at 5000 K, held it at 3200 K for 4.5 ps, cooled it to 1400 K in 9 ps and then to 100 K, and relaxed it. r²SCAN at 500 eV (PAW, Γ point, dipole correction) then relaxed it for up to 12 steps, towards 0.12 eV/Å. Atoms tagged 0 stayed where the potentials put them, and those tagged 2 moved as one body. The undoped stacks' and crystalline oxides' values were calculated beforehand in the DFT code, with the same PAW files. A threshold shift is the vacuum step of a blank, which is the same stack with a layer of HfO₂, less this stack's. The blank's layer has as many cations as this one. What HSE06 adds to the blank is taken from a blank with eight. No cell was tested for whether bonds still join the silica to the hafnia.", "check_against_measurements": "At this dose the method failed its check. With La, Al and Y, mean shifts from the blank were 0.37 V off, where predicting no shift gives 0.29, though the three came out in the measured order. From the stack with no layer, which wasn't the check's zero, they were 0.20 V off. The measured values were interpolated or scaled from other doses, and the other elements and quantities are unchecked at this one. No measured shift was compared for Mo.", "limits": "There is no silicon channel, gate metal or fixed charge, and the layer was put at the interface by hand. The potentials have no explicit long-range electrostatics. PET-MAD's energies favour large dipoles more than r²SCAN's do, so it probably exaggerates differences between layers. The slab's free faces can set its gap. The melt's height is fixed by an assumed volume for each oxide, which the added thickness mostly repeats.", "note": "This is one small glass. Its step scatters from glass to glass by 0.6 to 1.2 V, depending on the layer, so only the mean of many is a prediction. A state's shares are as the DFT code divides it among the atoms, and another division would give other shares.", "zero_of_the_shifts": "The blank only adds HfO₂ to HfO₂, which should shift nothing, yet its vacuum step lies 0.41 ± 0.05 V from that of the stack with no layer, for an unknown cause. So the zero of these shifts is unsure by about that much, and those from the blank were mostly more negative than the measured ones.", "threshold_shift_of_all_cells_V": {"mean": -0.455, "standard_error": 0.092, "cells": 126, "mean_from_the_stack_with_no_layer": -0.041}, "r2SCAN": {"vacuum_step_hafnia_less_silica_eV": -1.789, "slab_gap_eV": 0.682, "highest_filled_state_shares": {"O": 0.94, "Si": 0.06, "Hf": 0.0, "Mo": 0.0}, "lowest_empty_state_shares": {"O": 0.38, "Si": 0.01, "Hf": 0.01, "Mo": 0.61}, "threshold_shift_V": 0.133, "largest_force_left_eV_per_angstrom": 0.08, "dopants": {"Mo": {"effective_coordination_number": 4.19, "oxygen_bond_angstrom": 1.805, "share_of_its_oxygens_on_Si": 0.18, "share_of_its_oxygens_on_Hf": 0.41}}, "Si_O_Si_bridges": 44, "oxygens_on_one_Si": 9, "O_O_bonds": 0}, "structure_from_the_learned_potentials": {"cell_angstrom": [10.5, 10.5, 33.0], "elements": "O O O O O O O O Si O Si O O O Si O Si O O Si O Si O O Si Si Si O O O Si O O O Si O Si O O O Si O O O O O O O O Si Si Si Si O Si O O O O Si O O Si O Si O Si O O O Si Si Hf O O Hf Hf O O O O Hf O O O O O Hf O Hf O O O O Hf O O Hf O Hf O Hf O O O O O O Hf O O O O Hf Hf Hf O Hf O O Hf O O O Hf O Hf O O O Hf Hf O O Hf O Hf O O O Hf O Hf O O Mo O O O Mo Mo O O O O O O O Mo O Mo O Mo O O O O O O Mo O O O O Mo Mo Mo Mo O O O O O O O O O Mo O O O O", "tags": "001010101101101100101000000111100101010101101000101000101111001110101011212122221212212111121121211212122211222212112122112122122122112111121211111111111111111111111111111111111111111111111111", "positions_angstrom": [[5.346, 7.885, 5.538], [6.791, 5.822, 5.939], [2.058, 0.083, 16.232], [0.037, 2.566, 6.754], [5.712, 5.097, 11.935], [3.437, 4.273, 8.173], [0.719, 7.861, 13.868], [1.665, 0.792, 5.786], [5.207, 9.9, 14.394], [7.314, 10.463, 10.701], [1.586, 2.216, 6.548], [7.043, 8.539, 9.028], [1.574, 10.016, 9.871], [2.336, 8.826, 7.285], [7.752, 9.938, 9.191], [1.819, 3.911, 9.913], [7.77, 0.373, 6.387], [4.191, 5.452, 5.915], [7.103, 4.954, 9.711], [1.474, 7.513, 7.761], [5.781, 1.708, 11.852], [8.383, 5.905, 6.208], [7.542, 0.557, 7.982], [5.347, 9.317, 7.735], [9.937, 8.491, 5.998], [5.214, 8.133, 8.849], [2.143, 9.734, 5.923], [3.196, 5.658, 11.208], [1.433, 5.32, 15.4], [3.982, 8.864, 9.742], [0.053, 10.158, 10.392], [5.153, 6.782, 7.934], [8.458, 3.424, 8.074], [3.49, 0.492, 11.408], [2.932, 2.97, 8.988], [4.078, 0.556, 14.154], [5.375, 6.476, 6.337], [8.182, 6.242, 11.596], [8.534, 5.994, 7.833], [2.44, 8.705, 11.961], [9.028, 3.075, 6.576], [6.28, 10.005, 13.204], [9.73, 4.809, 9.965], [8.937, 9.77, 6.088], [0.632, 5.922, 11.559], [9.098, 7.178, 5.462], [3.725, 9.862, 5.482], [1.899, 6.135, 6.981], [9.408, 9.906, 9.326], [8.52, 4.809, 8.944], [4.144, 4.814, 12.208], [2.922, 4.879, 6.742], [5.168, 9.394, 6.106], [10.449, 7.977, 7.453], [1.058, 8.968, 12.765], [0.84, 8.941, 5.219], [5.653, 7.147, 10.356], [10.454, 1.249, 10.978], [10.357, 9.204, 11.692], [1.798, 5.549, 10.382], [6.382, 10.398, 5.673], [2.355, 1.893, 7.935], [2.952, 9.61, 10.687], [4.15, 2.328, 9.79], [6.829, 0.525, 12.1], [8.192, 1.866, 5.879], [4.273, 1.916, 11.348], [2.261, 3.598, 5.95], [1.644, 6.83, 9.309], [8.988, 4.465, 5.724], [9.584, 5.423, 11.475], [6.613, 5.988, 10.863], [3.964, 2.395, 27.356], [6.418, 2.254, 18.9], [2.676, 4.148, 27.726], [5.583, 7.584, 22.525], [1.299, 4.147, 26.256], [0.177, 9.398, 25.959], [7.957, 5.891, 25.765], [7.951, 9.392, 25.764], [6.808, 4.126, 20.514], [3.961, 9.395, 27.356], [4.097, 0.654, 24.063], [5.43, 5.896, 25.958], [5.115, 7.646, 27.777], [6.796, 4.226, 24.078], [2.703, 9.396, 25.773], [5.84, 4.315, 22.3], [5.939, 8.074, 20.358], [2.001, 5.822, 19.968], [6.951, 10.19, 18.287], [7.921, 7.644, 27.717], [6.78, 0.619, 24.148], [8.988, 3.071, 18.962], [1.298, 7.648, 26.257], [1.513, 7.743, 24.031], [2.67, 0.646, 27.727], [2.85, 9.31, 23.697], [6.958, 6.039, 22.238], [3.967, 5.895, 27.354], [1.7, 0.765, 24.198], [6.55, 4.147, 26.251], [3.405, 7.465, 20.255], [10.362, 7.648, 27.781], [5.117, 4.146, 27.778], [2.673, 7.648, 27.729], [7.952, 0.882, 20.492], [1.6, 3.996, 23.989], [9.21, 9.395, 27.348], [2.707, 5.899, 25.772], [0.179, 2.398, 25.96], [5.426, 9.398, 25.961], [4.457, 5.796, 22.184], [9.212, 2.397, 27.349], [5.443, 0.578, 22.497], [7.611, 9.445, 20.235], [5.113, 0.647, 27.78], [0.254, 4.174, 22.306], [7.92, 0.648, 27.713], [10.36, 0.647, 27.777], [0.167, 7.735, 22.305], [6.798, 7.676, 24.144], [7.923, 4.149, 27.726], [0.116, 0.566, 20.112], [6.543, 0.648, 26.248], [7.953, 2.405, 25.765], [8.276, 9.494, 23.635], [0.182, 5.899, 25.964], [10.364, 4.145, 27.779], [9.277, 0.707, 23.608], [1.296, 0.647, 26.255], [9.211, 5.895, 27.351], [0.86, 4.315, 20.428], [9.116, 8.949, 21.708], [6.546, 7.647, 26.247], [2.465, 1.948, 19.745], [3.022, 5.769, 23.643], [1.31, 2.164, 22.193], [9.338, 4.076, 23.939], [2.705, 2.394, 25.774], [8.324, 5.923, 23.718], [5.427, 2.398, 25.96], [8.189, 2.347, 23.641], [4.428, 8.87, 18.066], [5.635, 9.996, 15.978], [2.988, 2.857, 18.283], [0.489, 7.348, 20.282], [9.094, 5.941, 14.412], [1.185, 10.435, 13.51], [2.804, 2.17, 23.547], [6.098, 1.118, 17.601], [6.937, 1.777, 16.293], [1.904, 2.425, 14.729], [3.815, 5.25, 13.759], [3.702, 4.006, 16.418], [8.079, 2.591, 10.502], [6.424, 7.307, 16.709], [9.716, 5.926, 22.218], [5.015, 8.152, 16.47], [8.484, 8.6, 14.509], [7.95, 2.721, 20.216], [2.704, 9.996, 19.944], [10.035, 7.102, 18.586], [1.755, 5.984, 22.146], [1.225, 6.332, 18.199], [9.071, 2.987, 21.738], [5.282, 0.044, 20.351], [1.45, 9.688, 22.152], [6.485, 2.315, 22.295], [9.667, 7.457, 14.904], [3.753, 3.213, 12.177], [4.202, 1.598, 17.534], [6.747, 9.46, 22.251], [4.045, 7.564, 23.933], [1.552, 0.682, 20.914], [4.273, 9.016, 19.94], [3.109, 5.313, 15.458], [9.171, 2.325, 11.71], [4.196, 9.254, 22.129], [3.684, 6.833, 16.351], [8.182, 1.27, 12.808], [3.355, 4.45, 19.076], [8.971, 8.517, 19.057], [1.534, 2.917, 17.462], [4.625, 8.387, 14.556], [9.969, 7.583, 16.697], [3.647, 1.678, 21.992], [2.306, 0.784, 14.714], [9.364, 7.745, 23.938], [4.01, 3.707, 23.563], [9.543, 3.979, 12.383], [9.009, 5.805, 18.789]]}, "structure_after_r2SCAN": {"cell_angstrom": [10.5, 10.5, 33.0], "elements": "O O O O O O O O Si O Si O O O Si O Si O O Si O Si O O Si Si Si O O O Si O O O Si O Si O O O Si O O O O O O O O Si Si Si Si O Si O O O O Si O O Si O Si O Si O O O Si Si Hf O O Hf Hf O O O O Hf O O O O O Hf O Hf O O O O Hf O O Hf O Hf O Hf O O O O O O Hf O O O O Hf Hf Hf O Hf O O Hf O O O Hf O Hf O O O Hf Hf O O Hf O Hf O O O Hf O Hf O O Mo O O O Mo Mo O O O O O O O Mo O Mo O Mo O O O O O O Mo O O O O Mo Mo Mo Mo O O O O O O O O O Mo O O O O", "tags": "001010101101101100101000000111100101010101101000101000101111001110101011212122221212212111121121211212122211222212112122112122122122112111121211111111111111111111111111111111111111111111111111", "positions_angstrom": [[5.346, 7.885, 5.538], [6.791, 5.822, 5.939], [2.244, 0.094, 16.339], [0.037, 2.566, 6.754], [5.708, 5.07, 11.931], [3.437, 4.273, 8.173], [0.84, 7.749, 13.913], [1.665, 0.792, 5.786], [5.322, 9.898, 14.456], [7.27, 10.473, 10.697], [1.586, 2.216, 6.548], [7.052, 8.538, 9.027], [1.576, 9.952, 9.908], [2.336, 8.826, 7.285], [7.75, 9.942, 9.2], [1.815, 3.907, 9.915], [7.77, 0.373, 6.387], [4.191, 5.452, 5.915], [7.111, 4.923, 9.725], [1.474, 7.513, 7.761], [5.766, 1.702, 11.876], [8.383, 5.905, 6.208], [7.542, 0.557, 7.982], [5.347, 9.317, 7.735], [9.937, 8.491, 5.998], [5.214, 8.133, 8.849], [2.143, 9.734, 5.923], [3.191, 5.645, 11.219], [1.543, 5.199, 15.531], [3.999, 8.86, 9.754], [0.072, 10.106, 10.472], [5.153, 6.782, 7.934], [8.458, 3.424, 8.074], [3.486, 0.476, 11.439], [2.932, 2.97, 8.988], [4.202, 0.561, 14.253], [5.375, 6.476, 6.337], [8.184, 6.203, 11.611], [8.534, 5.994, 7.833], [2.498, 8.661, 11.989], [9.028, 3.075, 6.576], [6.364, 10.001, 13.238], [9.742, 4.824, 9.948], [8.937, 9.77, 6.088], [0.632, 5.926, 11.554], [9.098, 7.178, 5.462], [3.725, 9.862, 5.482], [1.899, 6.135, 6.981], [9.403, 9.91, 9.416], [8.52, 4.809, 8.944], [4.141, 4.795, 12.206], [2.922, 4.879, 6.742], [5.168, 9.394, 6.106], [10.449, 7.977, 7.453], [1.134, 8.898, 12.828], [0.84, 8.941, 5.219], [5.674, 7.136, 10.36], [10.527, 1.185, 11.088], [10.41, 9.146, 11.778], [1.798, 5.55, 10.378], [6.382, 10.398, 5.673], [2.355, 1.893, 7.935], [2.97, 9.583, 10.713], [4.139, 2.319, 9.802], [6.837, 0.538, 12.106], [8.192, 1.866, 5.879], [4.259, 1.904, 11.357], [2.261, 3.598, 5.95], [1.648, 6.833, 9.311], [8.988, 4.465, 5.724], [9.595, 5.402, 11.47], [6.617, 5.967, 10.869], [4.404, 2.244, 27.448], [6.924, 2.08, 18.921], [3.115, 3.997, 27.818], [6.014, 7.416, 22.599], [1.738, 3.995, 26.348], [0.616, 9.246, 26.051], [8.396, 5.739, 25.857], [8.39, 9.24, 25.857], [7.222, 3.95, 20.583], [4.4, 9.244, 27.448], [4.53, 0.512, 24.148], [5.869, 5.744, 26.05], [5.554, 7.494, 27.869], [7.23, 4.07, 24.16], [3.142, 9.244, 25.865], [6.272, 4.152, 22.382], [6.358, 7.91, 20.453], [2.399, 5.697, 20.05], [7.334, 10.011, 18.334], [8.36, 7.492, 27.809], [7.208, 0.456, 24.235], [9.462, 2.937, 19.061], [1.737, 7.496, 26.35], [1.928, 7.642, 24.106], [3.109, 0.494, 27.82], [3.282, 9.15, 23.786], [7.389, 5.871, 22.319], [4.406, 5.744, 27.446], [2.133, 0.638, 24.275], [6.989, 3.995, 26.343], [3.835, 7.311, 20.33], [10.801, 7.496, 27.873], [5.556, 3.994, 27.87], [3.112, 7.497, 27.821], [8.399, 0.727, 20.541], [2.055, 3.82, 24.072], [9.649, 9.244, 27.441], [3.146, 5.748, 25.864], [0.618, 2.246, 26.052], [5.865, 9.246, 26.053], [4.887, 5.624, 22.266], [9.651, 2.245, 27.441], [5.893, 0.421, 22.58], [8.028, 9.306, 20.312], [5.552, 0.495, 27.872], [0.686, 4.025, 22.4], [8.359, 0.496, 27.806], [10.799, 0.495, 27.87], [0.571, 7.569, 22.392], [7.218, 7.518, 24.225], [8.362, 3.997, 27.818], [0.572, 0.458, 20.164], [6.982, 0.496, 26.34], [8.393, 2.253, 25.858], [8.702, 9.334, 23.731], [0.621, 5.747, 26.057], [10.803, 3.993, 27.872], [9.707, 0.551, 23.7], [1.736, 0.495, 26.348], [9.65, 5.743, 27.444], [1.309, 4.161, 20.53], [9.543, 8.803, 21.806], [6.985, 7.496, 26.34], [2.935, 1.797, 19.826], [3.468, 5.588, 23.728], [1.746, 1.998, 22.265], [9.779, 3.916, 24.032], [3.144, 2.242, 25.866], [8.747, 5.761, 23.814], [5.866, 2.246, 26.052], [8.627, 2.185, 23.737], [4.813, 8.693, 18.133], [5.833, 9.914, 16.021], [3.373, 2.732, 18.335], [0.905, 7.196, 20.379], [9.214, 5.813, 14.384], [1.288, 10.323, 13.635], [3.264, 2.011, 23.655], [6.525, 0.958, 17.634], [7.402, 1.545, 16.322], [1.954, 2.368, 14.779], [3.837, 5.238, 13.77], [3.889, 3.932, 16.398], [8.196, 2.524, 10.432], [6.576, 7.151, 16.541], [10.136, 5.767, 22.31], [5.182, 8.052, 16.457], [8.656, 8.452, 14.687], [8.396, 2.572, 20.287], [3.173, 9.865, 20.029], [10.392, 6.932, 18.676], [2.179, 5.831, 22.258], [1.579, 6.167, 18.29], [9.504, 2.824, 21.824], [5.762, -0.129, 20.439], [1.906, 9.597, 22.206], [6.926, 2.149, 22.377], [9.832, 7.274, 14.978], [3.737, 3.197, 12.194], [4.636, 1.547, 17.583], [7.176, 9.298, 22.342], [4.468, 7.405, 24.002], [1.993, 0.57, 20.998], [4.704, 8.866, 20.037], [3.218, 5.237, 15.495], [9.216, 2.295, 11.708], [4.621, 9.104, 22.208], [3.813, 6.786, 16.365], [8.171, 1.299, 12.808], [3.746, 4.338, 19.09], [9.41, 8.404, 19.143], [1.891, 2.746, 17.567], [4.717, 8.391, 14.588], [10.188, 7.264, 16.779], [4.102, 1.568, 22.094], [2.411, 0.744, 14.789], [9.786, 7.58, 24.034], [4.459, 3.561, 23.678], [9.59, 3.953, 12.356], [9.363, 5.672, 19.022]]}, "run_times": ["melt and quench of 2 cells with the learned potential PET-MAD, 64 runs (192 atoms): 2,609 to 7,186 s each on 4 vCPUs (AMD EPYC, Intel Xeon).", "r²SCAN relaxation, 127 runs (192 atoms): 134 to 1,825 s each on 16 vCPUs (AMD EPYC, Intel Xeon).", "HSE06 single point, 4 runs (192 atoms): 673 to 874 s each on 16 vCPUs (AMD EPYC)."]}